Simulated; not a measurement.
{"formula": "CaAlF5", "space_group": "P2_1/c", "property": "elastic stiffness", "method": {"name": "r²SCAN, from the stresses under strains of about 1% with the atoms relaxed, at 0 K", "program": "dft", "known_error": "In our tests of r²SCAN on semiconductors and insulators without moments, the bulk modulus was typically 6% from the measured one (167 crystals), and the shear modulus 4%, mostly too high (57)."}, "notes": ["The constants are the independent ones, in Voigt's notation, with x along a and y in the plane of a and b.", "The first three moduli are a polycrystal's, as Hill's means of Reuss's and Voigt's bounds, and they give the sound speeds and the Debye temperature. The hydrostatic bulk modulus is a single crystal's, in the limit of zero pressure. The minimum conductivity is Cahill's estimate of what vibrations alone would carry in the same solid fully disordered, at high temperature, and isn't the crystal's.", "An elastically stable crystal can still have unstable vibrations.", "The remaining notes are on the crystal's structure and ground state.", "The gap of a halide in r²SCAN is typically 25 to 35% too narrow, by our tests."], "caution": "Some of these results are doubtful; see the notes after them.", "structure": {"cell": {"a": 5.334, "b": 9.83, "c": 7.305, "beta": 109.8}, "sites": [["Ca", "4e", 0.0297, 0.0199, 0.2552], ["Al", "4e", 0.3952, 0.247, 0.5996], ["F", "4e", 0.1182, 0.1265, 0.5562], ["F", "4e", 0.1518, 0.1184, 0.0089], ["F", "4e", 0.3418, 0.6383, 0.3616], ["F", "4e", 0.3634, 0.212, 0.341], ["F", "4e", 0.3879, 0.6092, 0.8159]], "relaxed_in": "r²SCAN", "starting_structure": "a calculated one from the Materials Project"}, "values": {"bulk_modulus_GPa": 69.4, "shear_modulus_GPa": 36.3, "young_modulus_GPa": 92.8, "poisson_ratio": 0.28, "elastically_stable": true, "elastic_constants_GPa": {"C11": 85.1, "C12": 62.9, "C13": 43.0, "C22": 117, "C23": 43.6, "C33": 132, "C44": 48.3, "C55": 28.7, "C66": 70.7, "C15": 4.9, "C25": 8.9, "C35": -18.5, "C46": 8.7}, "density_g_per_cm3": 2.99, "hydrostatic_bulk_modulus_GPa": 68.5, "bulk_modulus_bounds_GPa": [68.5, 70.4], "shear_modulus_bounds_GPa": [30.8, 41.9], "universal_anisotropy_index": 1.8, "bulk_over_shear_modulus": 1.91, "young_moduli_along_x_y_z_GPa": [47.4, 67.2, 91.1], "linear_compressibilities_along_x_y_z_per_TPa": [7.39, 2.92, 4.3], "longitudinal_sound_speed_km_per_s": 6.28, "transverse_sound_speed_km_per_s": 3.49, "mean_sound_speed_km_per_s": 3.88, "debye_temperature_K": 494, "minimum_lattice_thermal_conductivity_W_per_m_K": 1.3}, "ground_state": {"method": "r²SCAN", "program": "dft", "energy_above_hull_meV_per_atom": 7, "magnetic_order": "none"}, "notes_on_the_results": {"notes": ["The crystal is so anisotropic that its polycrystal's shear modulus, and what follows from that, is only a rough guide."]}, "run_times": {"this_property": ["r²SCAN relaxation in a fixed cell for the elastic constants, 9 runs (28 atoms, 48 k-points): from 11 s (1 step) to 39 s (5 steps) on 16 vCPUs, summing to 3.5 min."]}}